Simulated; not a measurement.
{"formula": "Fe2V2O7", "space_group": "C2/m", "property": "electronic permittivity and Born charges", "method": {"name": "HSE06 perturbation theory, with the ions held, on the structure from r²SCAN+U (U = 2.5 eV on Fe and 1 eV on V), in its magnetic order", "program": "dft", "known_error": "In our tests of HSE06 on 15 magnetic insulators, beside four in which it gave no value or didn't finish, the electronic permittivity was typically 6% from the measured one, and no crystal's mean error was much over 10%, except in two compounds of Eu, whose values were 20 and 51% too high."}, "notes": ["The indices and the reflectance, at normal incidence, hold well below the gap and above the vibrations, and the polarisability is by Clausius and Mossotti's relation. A single permittivity is a mean over directions, and the single index and the reflectance follow from the mean electronic permittivity. The principal indices are listed lowest first, and the birefringence is their spread.", "Tensors have x along a and y in the plane of a and b, and a Born tensor is that of the atom at its site's listed position, with a row for each direction of the field. An element's sites are numbered in the structure's order.", "The structure's stability wasn't tested in HSE06.", "The remaining notes are on the crystal's structure and ground state.", "In our tests on oxides, the gap in r²SCAN with a U missed measured ones by 0.5 eV on average, and was about as often too wide as too narrow.", "r²SCAN+U can choose the wrong magnetic order, or give one to a crystal that really has none."], "caution": "Some of these results are doubtful; see the notes after them.", "structure": {"cell": {"a": 6.408, "b": 8.749, "c": 4.922, "beta": 101.19}, "sites": [["Fe", "4g", 0, 0.3108, 0], ["V", "4i", 0.247, 0, 0.3979], ["O", "2c", 0, 0, 0.5], ["O", "4i", 0.4163, 0, 0.7199], ["O", "8j", 0.2367, 0.1638, 0.2062]], "relaxed_in": "r²SCAN+U (U = 2.5 eV on Fe and 1 eV on V)", "starting_structure": "a calculated one from the Open Quantum Materials Database"}, "values": {"electronic_permittivity": 5.42, "refractive_index": 2.33, "principal_refractive_indices": [2.255, 2.345, 2.381], "birefringence": 0.125, "reflectance_below_the_gap": 0.159, "electronic_polarisability_Å3_per_formula_unit": 19.2, "electronic_permittivity_tensor": [[5.13, 0, 0.16], [0, 5.5, 0], [0.16, 0, 5.62]], "born_charges_e": [{"site": "Fe", "mean": 2.88, "tensor": [[2.5, 0, -0.07], [0, 2.82, 0], [-0.1, 0, 3.3]]}, {"site": "V", "mean": 5.71, "tensor": [[6.87, 0, -0.25], [0, 5.11, 0], [-0.39, 0, 5.15]]}, {"site": "O1", "mean": -3.13, "tensor": [[-7.41, 0, 1.96], [0, -0.63, 0], [2.48, 0, -1.34]]}, {"site": "O2", "mean": -2.32, "tensor": [[-2.6, 0, -1.31], [0, -1.05, 0], [-1.13, 0, -3.32]]}, {"site": "O3", "mean": -2.35, "tensor": [[-1.53, -0.14, 0.33], [-0.29, -3.28, 1.88], [0.19, 1.8, -2.23]]}]}, "ground_state": {"method": "r²SCAN+U", "program": "dft", "energy_above_hull_meV_per_atom": 33, "magnetic_order": "antiferromagnetic"}, "notes_on_the_results": {"notes": ["Where the gap without exact exchange is narrow or closed, as it is here, HSE06's electronic permittivity can be far off."]}, "run_times": {"this_property": ["HSE06 single point (22 atoms, 32 k-points, spin-polarised): 6.0 min on 16 vCPUs (Intel Xeon).", "HSE06 DFPT permittivity and Born charges with their ground state (22 atoms, 32 k-points, further k-points of its own for the field's response, spin-polarised): 8.0 min on 32 vCPUs (Intel Xeon).", "Together these used 5.9 vCPU-hours."]}}